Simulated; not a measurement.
{"formula": "Pd6In2P", "space_group": "P-62m", "property": "relaxed structure and formation energy", "method": {"name": "r²SCAN", "program": "dft", "known_error": "On alloys and other crystals with few anions or none in our tests, it missed measured formation enthalpies by 0.05 eV per atom and volumes by 1.5% on average. Its competing phases and elements may have used any of our builds. Put on one zero, their energies agreed within 0.13 meV per atom in nine of ten, but about one magnetic run in fifty ended in another state."}, "notes": ["A learned potential took the relaxation's first steps, and DFT finished it. No distortion of lower symmetry was looked for, except any that an order of spins or orbitals brings, so the crystal may be unstable against one.", "The hull is built from a list of measured and predicted phases of these elements, in the same method. Most of those were relaxed by a learned potential and then loosely by DFT, which in a few left the potential's cell as it was.", "In our tests the cohesive energies of 22 transition metals missed by 0.4 eV per atom on average, and a compound carries its elements' errors in proportion.", "The states at the Fermi level are averaged over about 0.1 eV.", "A label such as Pd1 counts that element's sites, in the structure's order.", "Our list of phases has no other structure of this formula, so none was compared."], "structure": {"cell": {"a": 7.025, "c": 3.369}, "sites": [["Pd", "3f", 0.2407, 0, 0], ["Pd", "3g", 0.6147, 0, 0.5], ["In", "2c", "1/3", "2/3", 0], ["P", "1b", 0, 0, 0.5]], "relaxed_in": "r²SCAN", "before_relaxation": {"source": "a calculated one from the Alexandria database", "space_group": "P-62m", "cell": {"a": 7.04, "c": 3.444}, "sites": [["Pd", "3f", 0.241, 0, 0], ["Pd", "3g", 0.6173, 0, 0.5], ["In", "2c", "1/3", "2/3", 0], ["P", "1b", 0, 0, 0.5]]}}, "values": {"formation_energy_eV_per_atom": -0.549, "energy_above_hull_meV_per_atom": 47, "cohesive_energy_eV_per_atom": 4.19, "band_gap_eV": 0.0, "states_at_fermi_level_per_eV_per_atom": 0.33, "unenhanced_sommerfeld_coefficient_mJ_per_K2_per_mol_of_atoms": 0.77, "density_g_per_cm3": 10.37, "volume_Å3_per_atom": 16.0, "magnetic_order": "none", "dimensions_of_bonding": 3, "is_polar": false, "nearest_neighbours_Å": {"Pd–P": 2.39, "Pd–In": 2.73}, "neighbours": {"Pd1": "2 P at 2.39 Å (90° apart), 2 In at 2.73 Å and 8 Pd (4 at 2.91, 2 at 2.93 and 2 at 3.12 Å)", "Pd2": "1 P at 2.71 Å, 4 In at 2.76 Å and 6 Pd (4 at 2.91 and 2 at 3.12 Å)", "In": "9 Pd (3 at 2.73 and 6 at 2.76 Å)", "P": "9 Pd (6 at 2.39 and 3 at 2.71 Å) [PPd₉ tricapped trigonal prism]"}, "shortest_distances_of_other_pairs_Å": {"In–In": 3.37}, "lowest_mixture_of_other_formulas": [{"formula": "Pd5InP", "space_group": "P4/mmm", "share_of_atoms": 0.778, "formation_energy_eV_per_atom": -0.603, "structure_is_from": "the Materials Project"}, {"formula": "Pd13In9", "space_group": "P-3m1", "share_of_atoms": 0.116, "formation_energy_eV_per_atom": -0.588, "structure_is_by_analogy": true}, {"formula": "Pd2In3", "space_group": "P-3m1", "share_of_atoms": 0.106, "formation_energy_eV_per_atom": -0.556, "structure_is_from": "the Materials Project"}], "energy_above_that_mixture_meV_per_atom": 47}, "notes_on_the_results": {"notes": ["The formation energy is relative to fcc Pd (ferromagnetic in r²SCAN, unlike the real metal; the moments lower that metal by about 10 meV per Pd atom), tetragonal In and black P (measured enthalpies usually start from red P or else from white P, which lies higher).", "No lower state came from starting with parallel spins."]}, "run_times": {"relaxation_and_ground_state": ["The learned potential PET-MAD, first guess at the structure, which DFT may not use (9 atoms): 11 s on 4 vCPUs (Intel Xeon).", "r²SCAN single point, 5 runs (9 atoms): from 10 s (275 k-points, light settings) to 22 s (275 k-points, spin-polarised, light settings) on 4 vCPUs, summing to 85 s.", "r²SCAN relaxation (9 atoms, 297 k-points, 6 steps): 20 s on 4 vCPUs (AMD EPYC).", "r²SCAN relaxation (9 atoms, 735 k-points, 6 steps): 18 s on 16 vCPUs (AMD EPYC).", "r²SCAN single point with band energies (9 atoms, 432 k-points, bands at 158 k-points): 11 s on 16 vCPUs (AMD EPYC).", "Together these used 15 vCPU-minutes."]}}